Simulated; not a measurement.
{"formula": "Al7C3N3", "space_group": "P6_3mc", "property": "surface energy and work function", "of": {"face": "(1 0 -1 1)", "terminations": ["Al, with AlC at 0.21 Å beneath it as cut", "C, with Al at 0.30 Å and N at 0.46 Å beneath it as cut"]}, "method": {"name": "r²SCAN on a slab", "program": "dft", "known_error": "In our r²SCAN tests, work functions were 0.2 eV too low on average and up to 0.7 (37 faces of 16 crystals), and five elements' mean surface energies within 21% of measurement; compounds' are untested."}, "notes": ["The surface stress is rough: in our test on one face of a metal, it went from 0.8 to 1.9 N/m with the mesh and the thickness.", "The cut breaks 8.7 Al–C (1.90 to 2.12 Å) and 5.8 Al–N (1.98 to 2.00 Å) bonds per nm², for the two new faces together.", "The slab's two sides differ, so its energy and stress are their means, and any pair of numbers is in the order of the terminations.", "The slab is bare and stoichiometric. A learned potential (PET-OMat) chose its cut and starting positions, from which r²SCAN relaxed it, with its middle held. A reconstruction may have been missed, and no other thickness was tried."], "values": {"mean_surface_energy_J_per_m2": 1.87, "work_function_eV": [3.92, 4.37], "mean_tensile_surface_stress_averaged_over_directions_N_per_m": 0.0, "outer_atoms_move_out_from_slab_middle_A": [{"Al": -0.26}, {"C": -0.45}]}, "structure": {"cell": {"a": 3.232, "c": 31.858}, "sites": [["Al", "2a", 0, 0, 0], ["Al", "2a", 0, 0, 0.1302], ["Al", "2a", 0, 0, 0.2807], ["Al", "2b", "1/3", "2/3", 0.0726], ["Al", "2b", "1/3", "2/3", 0.2019], ["Al", "2b", "1/3", "2/3", 0.3589], ["Al", "2b", "1/3", "2/3", 0.9206], ["C", "2a", 0, 0, 0.0601], ["C", "2a", 0, 0, 0.3888], ["C", "2b", "1/3", "2/3", 0.1409], ["N", "2a", 0, 0, 0.2231], ["N", "2b", "1/3", "2/3", 0.3012], ["N", "2b", "1/3", "2/3", 0.9773]], "relaxed_in": "r²SCAN", "starting_structure": "a measured one from the Crystallography Open Database", "slab": {"atoms": 104, "thickness_A": 11.2, "surface_cell": {"a": 3.23, "b": 32.02, "gamma": 87.1}}}, "ground_state": {"method": "r²SCAN", "program": "dft", "energy_above_hull_meV_per_atom": 110, "magnetic_order": "none"}, "notes_on_the_results": {"notes": ["Another cut of this face gives 1.87 J/m², as the mean of its two sides."]}, "run_times": {"this_property": ["The learned potential PET-OMat, first guess at the structure, which DFT may not use (26 atoms): 9 s on 4 vCPUs (Intel Xeon).", "The learned potential PET-OMat, screening and relaxations of candidate slabs, 4 runs: from 1.8 min (at most 112 atoms, 1 face) to 5.2 min (at most 200 atoms, 6 faces) on 16 vCPUs, summing to 11 min.", "r²SCAN relaxation in a fixed cell, 4 runs (cell with vacuum): from 31 s (26 atoms, 144 k-points, 4 steps) to 28 min (104 atoms, 24 k-points, 5 steps) on 16 vCPUs (AMD EPYC), summing to 66 min.", "r²SCAN single point, 7 runs: from 17 s (26 atoms, 289 k-points, cell with vacuum) to 6.8 min (104 atoms, 34 k-points, cell with vacuum) on 16 vCPUs (AMD EPYC), summing to 23 min.", "r²SCAN single point with band energies (104 atoms, 34 k-points, bands at 16 k-points, cell with vacuum): 9.9 min on 16 vCPUs (AMD EPYC).", "Together these used 29 vCPU-hours.", "These runs were for 4 cuts of its faces together."]}}